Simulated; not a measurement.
{"formula": "Y4Zn2S", "space_group": "C2/m", "property": "Bader charges", "method": {"name": "r²SCAN, with Bader's analysis of the density", "program": "our DFT code", "known_error": "In our tests on over 100 crystals, our DFT code's and VASP's mean charges of an element differed by 0.01 e in the median, and by about 0.3 e at most, in perchlorates, where our DFT code's match a calculation with all the electrons."}, "notes": ["A Bader charge is not an oxidation state: in a salt it's usually smaller, and in an alloy it also counts how the atoms share the space.", "Our own script averages the atoms' charges, and gives any maximum of the density on a bond between two like atoms of a non-metal or metalloid to those atoms.", "Electrons between the atoms, as in an electride, count as an atom's unless the density has a maximum there."], "caution": "The crystal's structure or ground state is in some doubt; see the notes after the results.", "values": {"mean_charges_e": {"Y": 1.38, "Zn": -1.85, "S": -1.82}, "mean_basin_volumes_Å3": {"Y": 20.2, "Zn": 32.7, "S": 26.9}}, "structure": {"cell": {"a": 12.661, "b": 3.89, "c": 8.637, "beta": 125.46}, "sites": [["Y", "4i", 0.0883, 0, 0.376], ["Y", "4i", 0.326, 0, 0.9132], ["Zn", "4i", 0.3866, 0, 0.3275], ["S", "2a", 0, 0, 0]], "relaxed_in": "r²SCAN", "starting_structure": "a calculated one from the Alexandria database"}, "ground_state": {"method": "r²SCAN", "program": "our DFT code", "energy_above_hull_meV_per_atom": 24, "magnetic_order": "antiferromagnetic"}, "notes_on_the_results": {"notes": ["The remaining notes are on the crystal's structure and ground state.", "DFT often gives a metal weak moments that the real one lacks, so this one's may not be real."]}, "run_times": {"this_property": ["Our DFT code, r²SCAN single point with Bader charges, 2 runs (7 atoms, 540 k-points, spin-polarised): 71 to 90 s each on 16 vCPUs (AMD EPYC)."]}}